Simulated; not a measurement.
{"formula": "CePtAl2", "space_group": "Cmcm", "property": "surface energy and work function", "of": {"face": "(0 1 0)", "termination": "Ce, with 2 Al at 1.20 Å beneath it as cut"}, "method": {"name": "r²SCAN on a slab", "program": "dft", "known_error": "In our r²SCAN tests on four faces of Fe and Ni, work functions were 0.25 to 1.0 eV too low, and Fe's mean surface energy matched measurement; other magnets' are untested."}, "notes": ["The slab was started in the crystal's magnetic order, and no other was tried at the face.", "Its f electrons can settle in other orbitals than the crystal's, which isn't checked directly. In our tests that moved a metal's surface energy by about 0.1 J/m², and made an oxide's far too high.", "The surface stress is rough: in our test on one face of a metal, it went from 0.8 to 1.9 N/m with the mesh and the thickness.", "The moments are sizes, for each element's outermost atoms, however deep those lie. Each is within a sphere whose radius is about 0.4 of its atom's shortest bond, so a change in that bond at the face changes the value by that alone.", "The cut breaks 26.8 Ce–Al (3.53 Å), 6.7 Ce–Ce (3.76 Å) and 6.7 Ce–Pt (3.06 Å) bonds per nm², for the two new faces together.", "The slab is bare and stoichiometric. A learned potential (PET-OMat) chose its cut and starting positions, from which r²SCAN relaxed it. A reconstruction may have been missed, and no other thickness was tried.", "The values leave out spin–orbit coupling.", "The remaining notes are on the crystal's structure and ground state.", "r²SCAN leaves the 4f electron of trivalent Ce at the Fermi level, which can make an insulator a metal. A partly filled 4f shell has several states in r²SCAN, and a calculation can end in one that is up to 0.1 eV per atom above the lowest.", "r²SCAN can give a metal moments that are too large, or that the real one lacks, and can choose the wrong order."], "caution": "Some of these results are doubtful; see the notes after them.", "structure": {"cell": {"a": 4.223, "b": 11.124, "c": 7.067}, "sites": [["Ce", "4c", 0, 0.0572, 0.25], ["Pt", "4c", 0, 0.7824, 0.25], ["Al", "8f", 0, 0.3348, 0.0577]], "relaxed_in": "r²SCAN", "starting_structure": "a calculated one from the Materials Project", "slab": {"atoms": 32, "thickness_A": 11.1, "surface_cell": {"a": 7.07, "b": 8.45, "gamma": 90.0}}}, "values": {"surface_energy_J_per_m2": 1.15, "work_function_eV": 2.24, "tensile_surface_stress_averaged_over_directions_N_per_m": 0.3, "outer_atoms_move_out_from_slab_middle_A": {"Ce": -0.21}, "moment_within_spheres_of_topmost_atoms_μB": {"Ce": 1.16}, "their_moment_within_spheres_in_the_crystal_μB": {"Ce": 1.0}}, "ground_state": {"method": "r²SCAN", "program": "dft", "energy_above_hull_meV_per_atom": 0, "magnetic_order": "antiferromagnetic", "kind_of_order_is_decided_in_this_method": false}, "notes_on_the_results": {"notes": ["Those differ slightly, which adds to the error of any difference between the runs, and can by itself fail a check.", "The final run, on a finer mesh than the relaxation's, leaves forces of up to 0.15 eV/Å, so the moves are rough.", "The remaining notes are on the crystal's structure and ground state.", "The magnetic order is undecided, since the lowest states are too close to rank with confidence."]}, "run_times": {"this_property": ["The learned potential PET-OMat, first guess at the structure, which DFT may not use (16 atoms): 7 s on 4 vCPUs (AMD EPYC).", "The learned potential PET-OMat, screening and relaxations of candidate slabs, 3 runs (at most 96 atoms): from 49 s (1 face) to 2.7 min (14 faces) on 16 vCPUs, summing to 4.7 min.", "r²SCAN relaxation in a fixed cell (32 atoms, 30 k-points, spin-polarised, cell with vacuum, 6 steps): 14 min on 16 vCPUs (Intel Xeon).", "r²SCAN relaxation in a fixed cell (80 atoms, 12 k-points, spin-polarised, cell with vacuum, 6 steps): 4.5 h on 32 vCPUs (AMD EPYC).", "r²SCAN single point, with its SCF unconverged (32 atoms, 56 k-points, spin-polarised, cell with vacuum): 17 min on 16 vCPUs (Intel Xeon).", "r²SCAN single point, with its SCF unconverged, 2 runs (80 atoms, 24 k-points, spin-polarised, cell with vacuum): 48 min to 1.7 h each on 32 vCPUs (Intel Xeon).", "r²SCAN single point (32 atoms, 56 k-points, spin-polarised, cell with vacuum): 41 min on 32 vCPUs (Intel Xeon).", "r²SCAN single point, 2 runs (16 atoms, spin-polarised): 5.2 min (672 k-points) and 7.5 min (700 k-points) on 16 vCPUs.", "r²SCAN relaxation in a fixed cell, with its SCF unconverged, 3 runs (80 atoms, 12 k-points, spin-polarised, cell with vacuum): 28 min to 2.0 h each on 32 vCPUs (Intel Xeon), summing to 3.9 h.", "r²SCAN single point, out of memory (80 atoms, 24 k-points, spin-polarised, cell with vacuum): 3 s on 32 vCPUs (Intel Xeon).", "r²SCAN relaxation in a fixed cell, out of memory (80 atoms, 12 k-points, spin-polarised, cell with vacuum): 3 s on 32 vCPUs (Intel Xeon).", "r²SCAN relaxation in a fixed cell (32 atoms, 35 k-points, spin-polarised, cell with vacuum, 7 steps): 3.6 min on 16 vCPUs (Intel Xeon).", "r²SCAN single point (32 atoms, 70 k-points, spin-polarised, cell with vacuum): 3.4 min on 16 vCPUs (Intel Xeon).", "Together these used 386 vCPU-hours.", "These runs were for 4 cuts of its faces together."]}}